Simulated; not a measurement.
{"material": "amorphous SiO₂/largely crystalline HfO₂ with an oxide layer of 50% Ag and 50% Tl", "family": "dipole layers between amorphous silica and largely crystalline hafnia", "design": {"dopant": "Ag", "codopant": "Tl", "share": 50}, "added_cations_1e14_per_cm2": {"Ag": 3.63, "Tl": 3.63}, "method": "Learned potentials made this structure. NEP89 quenched the two films, and PET-MAD relaxed them, and then, with every mass set to 25 u, melted the middle of the stack at 5000 K, held it at 3200 K for 4.5 ps, cooled it to 1400 K in 9 ps and then to 100 K, and relaxed it. r²SCAN at 500 eV (PAW, Γ point, dipole correction) then relaxed it for up to 12 steps, towards 0.12 eV/Å. Atoms tagged 0 stayed where the potentials put them, and those tagged 2 moved as one body. The undoped stacks' and crystalline oxides' values were calculated beforehand in the DFT code, with the same PAW files. A threshold shift is the vacuum step of a blank, which is the same stack with a layer of HfO₂, less this stack's.", "check_against_measurements": "This method missed its check: for six elements, differences between mean shifts were 0.32 V off, where 0.25 was allowed and predicting no change gives 0.44. That supports a large change's direction, and not its size. The other quantities are unchecked. No measured shift was compared for Ag. No measured shift was compared for Tl.", "limits": "There is no silicon channel, gate metal or fixed charge, and the layer was put at the interface by hand. The potentials have no explicit long-range electrostatics. PET-MAD's energies favour large dipoles more than r²SCAN's do, so it probably exaggerates differences between layers. The slab's free faces can set its gap. The melt's height is fixed by an assumed volume for each oxide, which the added thickness mostly repeats.", "note": "This is one small glass. Its step scatters from glass to glass by 0.6 to 1.2 V, depending on the layer, so only the mean of many is a prediction. A state's shares are as the DFT code divides it among the atoms, and another division would give other shares.", "zero_of_the_shifts": "The blank only adds HfO₂ to HfO₂, which should shift nothing, yet its vacuum step lies 0.26 ± 0.05 V from that of the stack with no layer, for an unknown cause. So the zero of these shifts is unsure by about that much, and those from the blank were mostly more negative than the measured ones.", "threshold_shift_of_all_cells_V": {"mean": -0.949, "standard_error": 0.081, "cells": 123, "mean_from_the_stack_with_no_layer": -0.672}, "r2SCAN": {"vacuum_step_hafnia_less_silica_eV": -0.487, "slab_gap_eV": 2.883, "highest_filled_state_shares": {"Si": 0.01, "O": 0.42, "Hf": 0.01, "Ag": 0.33, "Tl": 0.22}, "lowest_empty_state_shares": {"Si": 0.03, "O": 0.35, "Hf": 0.04, "Ag": 0.33, "Tl": 0.25}, "threshold_shift_V": -1.655, "largest_force_left_eV_per_angstrom": 0.061, "dopants": {"Ag": {"effective_coordination_number": 2.82, "oxygen_bond_angstrom": 2.247, "share_of_its_oxygens_on_Si": 0.9, "share_of_its_oxygens_on_Hf": 0.2}, "Tl": {"effective_coordination_number": 3.42, "oxygen_bond_angstrom": 2.579, "share_of_its_oxygens_on_Si": 0.54, "share_of_its_oxygens_on_Hf": 0.69}}, "Si_O_Si_bridges": 44, "oxygens_on_one_Si": 8, "O_O_bonds": 0}, "structure_from_the_learned_potentials": {"cell_angstrom": [10.5, 10.5, 29.0], "elements": "Si Si O O O Si O Si Si O O Si O O Si O O O O O O Si O O Si Si Si Si O O O Si O O O O Si O Si O O O O O Si O O O Si O O Si O Si O O Si O O O Si O Si O O O O O Si O Si O Hf O Hf O O O O O O O O O Hf Hf Hf Hf O O O O O O O Hf Hf Hf O O O O O Hf Hf O O O O Hf O Hf O O O Hf O Hf Hf O Hf O O Hf O O O O Hf Hf Hf O Hf O O O O O Hf O Hf O O O Ag Ag O Tl Tl O Ag O Ag Tl O Tl", "tags": "110100111011100001001011010000100110001000000011011111000101111100111011111111111121212121222112112221222221222212122122121212212121112121111222111111111111", "positions_angstrom": [[0.951, 3.986, 12.6], [6.779, 8.279, 9.467], [6.332, 1.3, 5.282], [5.459, 2.187, 12.98], [5.314, 8.679, 8.489], [4.929, 1.329, 6.135], [3.122, 3.203, 10.256], [7.359, 4.544, 10.372], [0.212, 8.849, 12.266], [9.841, 3.925, 7.009], [0.691, 6.198, 9.438], [7.524, 9.82, 15.457], [7.388, 9.441, 13.816], [1.359, 10.039, 5.528], [8.41, 9.022, 7.476], [3.289, 8.158, 5.708], [5.456, 6.79, 6.505], [7.527, 3.459, 11.559], [3.045, 9.826, 7.721], [9.927, 9.384, 7.047], [2.107, 8.388, 9.781], [8.284, 3.799, 7.47], [2.343, 4.741, 12.95], [6.888, 8.757, 11.085], [10.483, 0.13, 6.173], [10.081, 6.134, 10.698], [7.74, 1.018, 6.056], [6.879, 6.454, 7.199], [4.402, 2.863, 6.215], [0.426, 1.409, 7.044], [7.4, 0.848, 11.973], [3.821, 6.833, 6.488], [3.861, 0.31, 5.445], [4.022, 7.629, 18.009], [9.033, 3.237, 16.244], [8.003, 7.577, 6.871], [0.567, 2.962, 7.435], [3.082, 6.84, 7.966], [1.657, 2.415, 10.154], [7.867, 2.301, 7.042], [8.279, 9.181, 9.068], [9.19, 0.723, 5.302], [6.716, 6.516, 8.819], [3.444, 5.372, 5.861], [4.472, 10.071, 8.494], [1.948, 3.514, 6.86], [7.582, 0.936, 15.694], [3.952, 10.22, 10.06], [2.856, 9.693, 6.091], [10.278, 7.598, 11.344], [1.084, 2.621, 11.668], [2.243, 6.83, 9.354], [5.65, 4.626, 10.349], [7.668, 2.581, 15.601], [8.104, 3.951, 9.062], [0.556, 2.949, 9.053], [3.469, 4.04, 6.811], [9.351, 9.781, 12.132], [7.447, 10.14, 6.838], [0.518, 8.384, 13.775], [6.985, 2.331, 12.613], [1.724, 0.823, 9.834], [4.053, 4.546, 9.903], [3.212, 5.901, 10.331], [3.98, 4.497, 8.316], [5.157, 0.792, 7.669], [8.445, 5.828, 10.625], [7.853, 2.723, 13.955], [2.342, 9.899, 10.348], [7.414, 4.981, 6.774], [7.692, 9.777, 12.235], [0.082, 5.021, 11.723], [7.622, 6.38, 19.56], [9.348, 5.211, 19.851], [7.614, 1.158, 19.684], [4.178, 2.404, 18.064], [2.35, 10.435, 19.902], [2.41, 3.63, 16.213], [9.457, 7.753, 19.983], [0.755, 10.127, 17.929], [7.614, 7.921, 18.181], [9.434, 2.454, 20.053], [2.381, 9.453, 23.71], [5.789, 7.737, 19.994], [2.379, 2.769, 22.184], [2.382, 3.738, 18.233], [5.878, 8.018, 22.19], [9.518, 8.832, 18.139], [4.129, 6.614, 21.704], [7.655, 4.979, 18.016], [9.38, 9.449, 23.715], [7.629, 9.136, 21.897], [2.378, 1.393, 23.657], [7.62, 2.406, 18.212], [3.974, 10.144, 17.998], [4.131, 0.104, 23.282], [2.362, 8.969, 18.494], [9.342, 3.729, 18.347], [2.38, 6.643, 23.66], [0.629, 9.136, 21.894], [0.632, 6.616, 21.703], [9.204, 10.454, 19.329], [0.629, 3.886, 21.892], [5.879, 2.77, 22.184], [7.63, 0.102, 23.283], [2.377, 4.201, 23.711], [7.628, 6.616, 21.704], [2.388, 5.212, 19.733], [4.128, 1.365, 21.7], [7.63, 5.353, 23.283], [0.632, 1.364, 21.699], [9.38, 2.769, 22.184], [0.617, 2.392, 18.049], [5.881, 4.198, 23.713], [5.836, 2.468, 20.054], [4.129, 5.353, 23.285], [7.631, 1.365, 21.7], [5.677, 8.854, 18.143], [0.63, 5.352, 23.282], [9.38, 6.64, 23.657], [0.629, 1.069, 19.525], [4.13, 3.887, 21.896], [2.37, 7.726, 20.07], [9.38, 8.019, 22.188], [8.877, 9.231, 16.179], [4.133, 9.139, 21.893], [9.38, 1.389, 23.653], [6.281, 3.261, 16.153], [2.381, 8.019, 22.187], [4.116, 1.09, 19.54], [0.63, 0.104, 23.28], [6.041, 10.453, 19.362], [4.153, 6.281, 19.566], [0.544, 4.888, 17.998], [5.879, 9.447, 23.718], [4.197, 4.909, 17.947], [9.38, 4.199, 23.711], [2.379, 2.446, 19.967], [5.929, 3.721, 18.278], [6.217, 9.295, 16.245], [0.604, 6.274, 19.568], [5.881, 1.387, 23.652], [7.63, 3.887, 21.894], [5.877, 6.638, 23.659], [0.372, 10.057, 15.236], [4.017, 3.561, 13.005], [5.898, 5.199, 19.788], [4.416, 1.415, 15.568], [0.966, 2.111, 15.6], [0.156, 3.567, 13.916], [9.954, 1.378, 13.218], [1.533, 9.711, 11.772], [1.719, 6.654, 13.625], [9.773, 5.498, 15.292], [0.686, 7.625, 18.005], [3.981, 5.31, 15.452]]}, "structure_after_r2SCAN": {"cell_angstrom": [10.5, 10.5, 29.0], "elements": "Si Si O O O Si O Si Si O O Si O O Si O O O O O O Si O O Si Si Si Si O O O Si O O O O Si O Si O O O O O Si O O O Si O O Si O Si O O Si O O O Si O Si O O O O O Si O Si O Hf O Hf O O O O O O O O O Hf Hf Hf Hf O O O O O O O Hf Hf Hf O O O O O Hf Hf O O O O Hf O Hf O O O Hf O Hf Hf O Hf O O Hf O O O O Hf Hf Hf O Hf O O O O O Hf O Hf O O O Ag Ag O Tl Tl O Ag O Ag Tl O Tl", "tags": "110100111011100001001011010000100110001000000011011111000101111100111011111111111121212121222112112221222221222212122122121212212121112121111222111111111111", "positions_angstrom": [[0.847, 3.859, 12.559], [6.755, 8.213, 9.406], [6.332, 1.3, 5.282], [5.298, 1.941, 12.65], [5.314, 8.679, 8.489], [4.929, 1.329, 6.135], [3.097, 3.16, 10.225], [7.328, 4.452, 10.393], [0.184, 8.712, 12.217], [9.841, 3.925, 7.009], [0.653, 6.147, 9.33], [7.361, 9.332, 15.263], [7.268, 9.053, 13.624], [1.359, 10.039, 5.528], [8.41, 9.022, 7.476], [3.289, 8.158, 5.708], [5.456, 6.79, 6.505], [7.458, 3.249, 11.464], [3.045, 9.826, 7.721], [9.927, 9.384, 7.047], [2.073, 8.346, 9.743], [8.284, 3.799, 7.47], [2.241, 4.552, 13.009], [6.822, 8.54, 11.01], [10.483, 0.13, 6.173], [10.063, 6.022, 10.62], [7.74, 1.018, 6.056], [6.879, 6.454, 7.199], [4.402, 2.863, 6.215], [0.426, 1.409, 7.044], [7.303, 0.589, 11.806], [3.821, 6.833, 6.488], [3.861, 0.31, 5.445], [3.857, 6.917, 17.723], [8.856, 2.716, 16.042], [8.003, 7.577, 6.871], [0.567, 2.962, 7.435], [3.082, 6.84, 7.966], [1.637, 2.359, 10.146], [7.867, 2.301, 7.042], [8.279, 9.181, 9.068], [9.19, 0.723, 5.302], [6.716, 6.516, 8.819], [3.444, 5.372, 5.861], [4.472, 10.071, 8.494], [1.948, 3.514, 6.86], [7.4, 0.441, 15.474], [3.924, 10.182, 10.055], [2.856, 9.693, 6.091], [10.304, 7.46, 11.279], [1.07, 2.482, 11.665], [2.201, 6.787, 9.327], [5.626, 4.6, 10.347], [7.484, 2.077, 15.425], [8.104, 3.951, 9.062], [0.556, 2.949, 9.053], [3.469, 4.04, 6.811], [9.284, 9.577, 12.045], [7.447, 10.14, 6.838], [0.481, 8.207, 13.703], [6.848, 2.06, 12.42], [1.706, 0.776, 9.787], [4.022, 4.514, 9.907], [3.158, 5.857, 10.321], [3.98, 4.497, 8.316], [5.157, 0.792, 7.669], [8.41, 5.725, 10.682], [7.67, 2.335, 13.802], [2.306, 9.85, 10.326], [7.414, 4.981, 6.774], [7.631, 9.535, 12.115], [0.125, 4.854, 11.53], [7.445, 5.679, 19.292], [9.18, 4.494, 19.603], [7.445, 0.447, 19.408], [4.004, 1.699, 17.802], [2.17, 9.703, 19.633], [2.351, 3.11, 15.981], [9.267, 7.026, 19.703], [0.584, 9.442, 17.654], [7.435, 7.211, 17.877], [9.26, 1.713, 19.783], [2.203, 8.681, 23.436], [5.618, 7.018, 19.709], [2.201, 1.997, 21.911], [2.223, 3.047, 17.996], [5.701, 7.246, 21.917], [9.332, 8.136, 17.875], [3.952, 5.842, 21.431], [7.472, 4.298, 17.786], [9.203, 8.677, 23.441], [7.451, 8.364, 21.624], [2.201, 0.621, 23.383], [7.453, 1.718, 17.947], [3.795, 9.437, 17.728], [3.954, -0.669, 23.008], [2.187, 8.263, 18.219], [9.182, 3.039, 18.117], [2.202, 5.871, 23.386], [0.452, 8.364, 21.621], [0.454, 5.843, 21.43], [9.026, 9.736, 19.06], [0.451, 3.114, 21.618], [5.702, 1.998, 21.911], [7.453, -0.67, 23.009], [2.199, 3.429, 23.438], [7.45, 5.844, 21.43], [2.211, 4.491, 19.474], [3.95, 0.593, 21.427], [7.452, 4.581, 23.01], [0.454, 0.592, 21.425], [9.202, 1.996, 21.911], [0.463, 1.714, 17.789], [5.703, 3.425, 23.44], [5.663, 1.721, 19.787], [3.951, 4.581, 23.012], [7.453, 0.592, 21.426], [5.509, 8.156, 17.858], [0.452, 4.58, 23.009], [9.202, 5.868, 23.384], [0.458, 0.36, 19.241], [3.952, 3.115, 21.623], [2.197, 6.994, 19.785], [9.202, 7.246, 21.915], [8.697, 8.724, 15.976], [3.955, 8.367, 21.62], [9.202, 0.616, 23.38], [6.077, 2.71, 15.954], [2.203, 7.247, 21.914], [3.942, 0.361, 19.262], [0.453, -0.669, 23.007], [5.884, 9.733, 19.067], [3.984, 5.578, 19.31], [0.37, 4.207, 17.73], [5.701, 8.675, 23.445], [4.048, 4.22, 17.734], [9.202, 3.427, 23.438], [2.214, 1.706, 19.7], [5.754, 3.03, 18.066], [6.051, 8.75, 16.001], [0.43, 5.568, 19.29], [5.703, 0.615, 23.378], [7.452, 3.115, 21.621], [5.699, 5.866, 23.386], [0.148, 9.799, 15.216], [3.882, 3.317, 12.926], [5.73, 4.481, 19.576], [4.263, 0.875, 15.281], [0.81, 1.82, 15.251], [-0.078, 3.503, 13.8], [9.799, 1.138, 13.101], [1.468, 9.64, 11.73], [1.628, 6.461, 13.697], [9.341, 5.166, 15.216], [0.501, 6.933, 17.727], [3.865, 4.98, 15.383]]}, "run_times": ["melt and quench of 2 cells with the learned potential PET-MAD, 64 runs (156 atoms): 1,989 to 6,281 s each on 4 vCPUs (AMD EPYC, Intel Xeon).", "r²SCAN relaxation, 124 runs (156 atoms): 122 to 889 s each on 16 vCPUs (AMD EPYC, Intel Xeon).", "HSE06 single point, 4 runs (156 atoms): 450 to 810 s each on 16 vCPUs (AMD EPYC, Intel Xeon)."]}